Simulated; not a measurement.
{"material": "amorphous Ga₁O₁.₂₉N₀.₁₄ on 4H-SiC", "family": "amorphous insulators on GaN and silicon carbide", "design": {"channel": "4H-SiC", "host": "Ga", "guest": null, "share": 0.3, "nitrogen": 0.1}, "what": "one periodic stack of amorphous Ga₁O₁.₂₉N₀.₁₄ and 4H-SiC(0001), with two interfaces", "formula": "Ga48C120H24N8O72Si120", "method": "Quenched from the melt with the learned potential PET-MAD, and partly relaxed in r²SCAN with the channel's inner planes held. The barriers use this stack's line-up, HSE06 edges for the channel, and dielectric-dependent PBE0 edges for the vibrating glass. The channel is two mirrored halves, whose backs are capped with hydrogen and face each other across a gap.", "check_against_measurements": {"summary": "Barriers for holes were compared with 18 photoemission values from three groups, mostly of simple oxides on GaN. A change of insulator within one group's values was 0.63 eV off, against 1.03 eV for predicting no change, but among the metal oxides alone it was hardly better than predicting no change. Barriers for electrons failed the same check (1.6 eV off, no better than no change), and oxynitrides, the interface's own dipole and the other properties are unchecked.", "properties": {"barrier for holes": {"bar": "missed, with an error in a change of 0.63 eV, where 0.5 was allowed and predicting no change gives 1.03", "least_change_taken_as_resolved": "0.65 eV"}}, "failed": {"barrier for electrons": "an error in a change of 1.63 eV, against a bar of 0.50 and 1.60 for predicting no change"}}, "known_limit": "Against 12 measured cases on GaN and SiC, ten of this method's conduction edges were within about 0.8 eV, as often high as low. MgO's was about 3 eV too low, and that of an oxide of Al and Ti 1.5 eV too high. So a change in the barrier for electrons between insulators was no better than predicting none.", "caveats": ["By our own rule, a cell is partly crystallised if its cations' strongest Bragg peak is over half a perfect crystal's. Glassy ones have 0.15 to 0.4 of it, and some lie between.", "The hybrid's gaps of these glasses can miss those of real films by about 2 eV either way. Silica's is 9.9 eV against a measured 8.9 (Afanas'ev and Stesmans, 2000), and MgO's barriers on GaN are 2.3 eV for holes and 0.1 for electrons, against a measured 1.2 and 2.8 (Supardan and colleagues, 2019)."], "quench_ps": 14.1, "partly_crystallised": false, "strongest_bragg_peak_of_the_cations": 0.417, "barriers_ev": {"electrons": -0.681, "holes": 1.834}, "r2scan_gap_at_one_k_point_ev": 2.032, "largest_force_left_ev_angstrom": 0.098, "structure_from_learned_potential": {"lattice_angstrom": [[9.228, 5.328, 0.0], [-9.228, 5.328, 0.0], [0.0, 0.0, 45.205]], "sites_fractional": [["Si", 0.002, 0.5015, 0.6065], ["Si", 0.1701, 0.8368, 0.6067], ["Si", 0.0022, 0.0037, 0.6058], ["Si", 0.1684, 0.3348, 0.6066], ["Si", 0.3374, 0.6664, 0.6063], ["Si", 0.3379, 0.1692, 0.6059], ["Si", 0.5063, 0.5032, 0.6072], ["Si", 0.6666, 0.834, 0.6067], ["Si", 0.4982, 0.9971, 0.6071], ["Si", 0.6712, 0.3358, 0.6064], ["Si", 0.8399, 0.6737, 0.6085], ["Si", 0.8345, 0.169, 0.6067], ["C", 0.1701, 0.6681, 0.5931], ["C", 0.3348, 0.0009, 0.5921], ["C", 0.1691, 0.1692, 0.5925], ["C", 0.337, 0.4998, 0.5931], ["C", 0.5014, 0.8326, 0.5922], ["C", 0.5052, 0.3373, 0.5926], ["C", 0.6716, 0.6697, 0.593], ["C", 0.8331, 0.0015, 0.5927], ["C", 0.6669, 0.1666, 0.5933], ["C", 0.837, 0.5051, 0.593], ["C", 0.0033, 0.8366, 0.593], ["C", 0.0016, 0.3348, 0.5923], ["Si", 0.1673, 0.6669, 0.5509], ["Si", 0.3334, 0.9999, 0.5507], ["Si", 0.1668, 0.1671, 0.5507], ["Si", 0.3341, 0.4998, 0.5509], ["Si", 0.5001, 0.833, 0.5506], ["Si", 0.5011, 0.3344, 0.5508], ["Si", 0.6677, 0.667, 0.551], ["Si", 0.8328, 0.0001, 0.5508], ["Si", 0.6665, 0.1665, 0.551], ["Si", 0.8339, 0.5013, 0.551], ["Si", 0.0003, 0.8335, 0.5509], ["Si", 0.0001, 0.3335, 0.5507], ["C", 0.1667, 0.5, 0.5367], ["C", 0.3333, 0.8333, 0.5367], ["C", 0.1667, 1.0, 0.5367], ["C", 0.3333, 0.3333, 0.5367], ["C", 0.5, 0.6667, 0.5367], ["C", 0.5, 0.1667, 0.5367], ["C", 0.6667, 0.5, 0.5367], ["C", 0.8333, 0.8333, 0.5367], ["C", 0.6667, 1.0, 0.5367], ["C", 0.8333, 0.3333, 0.5367], ["C", 0.0, 0.6667, 0.5367], ["C", 0.0, 0.1667, 0.5367], ["Si", 0.1667, 0.5, 0.4948], ["Si", 0.3333, 0.8333, 0.4948], ["Si", 0.1667, 1.0, 0.4948], ["Si", 0.3333, 0.3333, 0.4948], ["Si", 0.5, 0.6667, 0.4948], ["Si", 0.5, 0.1667, 0.4948], ["Si", 0.6667, 0.5, 0.4948], ["Si", 0.8333, 0.8333, 0.4948], ["Si", 0.6667, 1.0, 0.4948], ["Si", 0.8333, 0.3333, 0.4948], ["Si", 0.0, 0.6667, 0.4948], ["Si", 0.0, 0.1667, 0.4948], ["C", 0.1667, 0.6667, 0.4809], ["C", 0.3333, 0.0, 0.4809], ["C", 0.1667, 0.1667, 0.4809], ["C", 0.3333, 0.5, 0.4809], ["C", 0.5, 0.8333, 0.4809], ["C", 0.5, 0.3333, 0.4809], ["C", 0.6667, 0.6667, 0.4809], ["C", 0.8333, 0.0, 0.4809], ["C", 0.6667, 0.1667, 0.4809], ["C", 0.8333, 0.5, 0.4809], ["C", 0.0, 0.8333, 0.4809], ["C", 0.0, 0.3333, 0.4809], ["Si", 0.1667, 0.6667, 0.4391], ["Si", 0.3333, 0.0, 0.4391], ["Si", 0.1667, 0.1667, 0.4391], ["Si", 0.3333, 0.5, 0.4391], ["Si", 0.5, 0.8333, 0.4391], ["Si", 0.5, 0.3333, 0.4391], ["Si", 0.6667, 0.6667, 0.4391], ["Si", 0.8333, 0.0, 0.4391], ["Si", 0.6667, 0.1667, 0.4391], ["Si", 0.8333, 0.5, 0.4391], ["Si", 0.0, 0.8333, 0.4391], ["Si", 0.0, 0.3333, 0.4391], ["C", 1.0, 0.5, 0.4253], ["C", 0.1667, 0.8333, 0.4253], ["C", 0.0, 0.0, 0.4253], ["C", 0.1667, 0.3333, 0.4253], ["C", 0.3333, 0.6667, 0.4253], ["C", 0.3333, 0.1667, 0.4253], ["C", 0.5, 0.5, 0.4253], ["C", 0.6667, 0.8333, 0.4253], ["C", 0.5, 1.0, 0.4253], ["C", 0.6667, 0.3333, 0.4253], ["C", 0.8333, 0.6667, 0.4253], ["C", 0.8333, 0.1667, 0.4253], ["Si", 1.0, 0.5, 0.3834], ["Si", 0.1667, 0.8333, 0.3834], ["Si", 0.0, 0.0, 0.3834], ["Si", 0.1667, 0.3333, 0.3834], ["Si", 0.3333, 0.6667, 0.3834], ["Si", 0.3333, 0.1667, 0.3834], ["Si", 0.5, 0.5, 0.3834], ["Si", 0.6667, 0.8333, 0.3834], ["Si", 0.5, 1.0, 0.3834], ["Si", 0.6667, 0.3333, 0.3834], ["Si", 0.8333, 0.6667, 0.3834], ["Si", 0.8333, 0.1667, 0.3834], ["C", 0.1667, 0.6667, 0.3695], ["C", 0.3333, 0.0, 0.3695], ["C", 0.1667, 0.1667, 0.3695], ["C", 0.3333, 0.5, 0.3695], ["C", 0.5, 0.8333, 0.3695], ["C", 0.5, 0.3333, 0.3695], ["C", 0.6667, 0.6667, 0.3695], ["C", 0.8333, 0.0, 0.3695], ["C", 0.6667, 0.1667, 0.3695], ["C", 0.8333, 0.5, 0.3695], ["C", 0.0, 0.8333, 0.3695], ["C", 0.0, 0.3333, 0.3695], ["H", 0.1667, 0.6667, 0.3458], ["H", 0.3333, 0.0, 0.3458], ["H", 0.1667, 0.1667, 0.3458], ["H", 0.3333, 0.5, 0.3458], ["H", 0.5, 0.8333, 0.3458], ["H", 0.5, 0.3333, 0.3458], ["H", 0.6667, 0.6667, 0.3458], ["H", 0.8333, 0.0, 0.3458], ["H", 0.6667, 0.1667, 0.3458], ["H", 0.8333, 0.5, 0.3458], ["H", 0.0, 0.8333, 0.3458], ["H", 0.0, 0.3333, 0.3458], ["Si", 0.9995, 0.4986, 0.0004], ["Si", 0.1649, 0.8327, 0.0004], ["Si", 0.0002, 0.002, 0.0003], ["Si", 0.1612, 0.332, 0.9995], ["Si", 0.3333, 0.6692, 0.9995], ["Si", 0.3313, 0.1684, 0.9995], ["Si", 0.4972, 0.5033, 0.0001], ["Si", 0.6697, 0.8345, 0.0007], ["Si", 0.4989, 0.003, 0.9997], ["Si", 0.667, 0.3357, 0.0001], ["Si", 0.8326, 0.666, 0.0], ["Si", 0.8309, 0.1646, 0.0007], ["C", 0.1676, 0.6676, 0.0139], ["C", 0.3329, 0.0022, 0.0135], ["C", 0.1667, 0.168, 0.0136], ["C", 0.3296, 0.5008, 0.0133], ["C", 0.5008, 0.836, 0.0126], ["C", 0.4981, 0.3353, 0.0133], ["C", 0.6655, 0.6669, 0.0142], ["C", 0.8329, 0.9998, 0.0145], ["C", 0.6648, 0.1668, 0.0138], ["C", 0.833, 0.5007, 0.014], ["C", 0.9991, 0.8342, 0.0137], ["C", 0.9967, 0.3306, 0.0146], ["Si", 0.1669, 0.6666, 0.0556], ["Si", 0.3335, 0.0007, 0.0556], ["Si", 0.1669, 0.1671, 0.0556], ["Si", 0.3323, 0.5001, 0.0554], ["Si", 0.5, 0.8339, 0.0554], ["Si", 0.4995, 0.3337, 0.0554], ["Si", 0.6665, 0.6666, 0.0558], ["Si", 0.8334, 1.0, 0.056], ["Si", 0.6663, 0.1667, 0.0557], ["Si", 0.8332, 0.5, 0.0556], ["Si", 0.9998, 0.8334, 0.0556], ["Si", 0.9995, 0.3327, 0.0558], ["C", 0.1667, 0.5, 0.0695], ["C", 0.3333, 0.8333, 0.0695], ["C", 0.1667, 1.0, 0.0695], ["C", 0.3333, 0.3333, 0.0695], ["C", 0.5, 0.6667, 0.0695], ["C", 0.5, 0.1667, 0.0695], ["C", 0.6667, 0.5, 0.0695], ["C", 0.8333, 0.8333, 0.0695], ["C", 0.6667, 1.0, 0.0695], ["C", 0.8333, 0.3333, 0.0695], ["C", 0.0, 0.6667, 0.0695], ["C", 0.0, 0.1667, 0.0695], ["Si", 0.1667, 0.5, 0.1114], ["Si", 0.3333, 0.8333, 0.1114], ["Si", 0.1667, 1.0, 0.1114], ["Si", 0.3333, 0.3333, 0.1114], ["Si", 0.5, 0.6667, 0.1114], ["Si", 0.5, 0.1667, 0.1114], ["Si", 0.6667, 0.5, 0.1114], ["Si", 0.8333, 0.8333, 0.1114], ["Si", 0.6667, 1.0, 0.1114], ["Si", 0.8333, 0.3333, 0.1114], ["Si", 0.0, 0.6667, 0.1114], ["Si", 0.0, 0.1667, 0.1114], ["C", 0.1667, 0.6667, 0.1253], ["C", 0.3333, 0.0, 0.1253], ["C", 0.1667, 0.1667, 0.1253], ["C", 0.3333, 0.5, 0.1253], ["C", 0.5, 0.8333, 0.1253], ["C", 0.5, 0.3333, 0.1253], ["C", 0.6667, 0.6667, 0.1253], ["C", 0.8333, 0.0, 0.1253], ["C", 0.6667, 0.1667, 0.1253], ["C", 0.8333, 0.5, 0.1253], ["C", 0.0, 0.8333, 0.1253], ["C", 0.0, 0.3333, 0.1253], ["Si", 0.1667, 0.6667, 0.1671], ["Si", 0.3333, 0.0, 0.1671], ["Si", 0.1667, 0.1667, 0.1671], ["Si", 0.3333, 0.5, 0.1671], ["Si", 0.5, 0.8333, 0.1671], ["Si", 0.5, 0.3333, 0.1671], ["Si", 0.6667, 0.6667, 0.1671], ["Si", 0.8333, 0.0, 0.1671], ["Si", 0.6667, 0.1667, 0.1671], ["Si", 0.8333, 0.5, 0.1671], ["Si", 0.0, 0.8333, 0.1671], ["Si", 0.0, 0.3333, 0.1671], ["C", 1.0, 0.5, 0.1809], ["C", 0.1667, 0.8333, 0.1809], ["C", 0.0, 0.0, 0.1809], ["C", 0.1667, 0.3333, 0.1809], ["C", 0.3333, 0.6667, 0.1809], ["C", 0.3333, 0.1667, 0.1809], ["C", 0.5, 0.5, 0.1809], ["C", 0.6667, 0.8333, 0.1809], ["C", 0.5, 1.0, 0.1809], ["C", 0.6667, 0.3333, 0.1809], ["C", 0.8333, 0.6667, 0.1809], ["C", 0.8333, 0.1667, 0.1809], ["Si", 1.0, 0.5, 0.2228], ["Si", 0.1667, 0.8333, 0.2228], ["Si", 0.0, 0.0, 0.2228], ["Si", 0.1667, 0.3333, 0.2228], ["Si", 0.3333, 0.6667, 0.2228], ["Si", 0.3333, 0.1667, 0.2228], ["Si", 0.5, 0.5, 0.2228], ["Si", 0.6667, 0.8333, 0.2228], ["Si", 0.5, 1.0, 0.2228], ["Si", 0.6667, 0.3333, 0.2228], ["Si", 0.8333, 0.6667, 0.2228], ["Si", 0.8333, 0.1667, 0.2228], ["C", 0.1667, 0.6667, 0.2367], ["C", 0.3333, 0.0, 0.2367], ["C", 0.1667, 0.1667, 0.2367], ["C", 0.3333, 0.5, 0.2367], ["C", 0.5, 0.8333, 0.2367], ["C", 0.5, 0.3333, 0.2367], ["C", 0.6667, 0.6667, 0.2367], ["C", 0.8333, 0.0, 0.2367], ["C", 0.6667, 0.1667, 0.2367], ["C", 0.8333, 0.5, 0.2367], ["C", 0.0, 0.8333, 0.2367], ["C", 0.0, 0.3333, 0.2367], ["H", 0.1667, 0.6667, 0.2604], ["H", 0.3333, 0.0, 0.2604], ["H", 0.1667, 0.1667, 0.2604], ["H", 0.3333, 0.5, 0.2604], ["H", 0.5, 0.8333, 0.2604], ["H", 0.5, 0.3333, 0.2604], ["H", 0.6667, 0.6667, 0.2604], ["H", 0.8333, 0.0, 0.2604], ["H", 0.6667, 0.1667, 0.2604], ["H", 0.8333, 0.5, 0.2604], ["H", 0.0, 0.8333, 0.2604], ["H", 0.0, 0.3333, 0.2604], ["Ga", 0.2331, 0.5806, 0.8222], ["O", 0.4614, 0.8245, 0.6947], ["O", 0.3529, 0.9318, 0.7473], ["Ga", 0.8432, 0.9921, 0.9409], ["O", 0.5168, 0.7034, 0.7505], ["O", 0.2366, 0.1933, 0.6936], ["N", 0.0672, 0.0862, 0.8015], ["O", 0.4857, 0.9781, 0.6423], ["O", 0.557, 0.3714, 0.6936], ["Ga", 0.5426, 0.0217, 0.7084], ["O", 0.6849, 0.837, 0.9636], ["O", 0.19, 0.6315, 0.7441], ["Ga", 0.7309, 0.306, 0.8904], ["Ga", 0.4178, 0.949, 0.8109], ["Ga", 0.0216, 0.5307, 0.8846], ["Ga", 0.6746, 0.7387, 0.8843], ["O", 0.3757, 0.7553, 0.8042], ["N", 0.8473, 0.6865, 0.6481], ["O", 0.8908, 0.2033, 0.7581], ["Ga", 0.8529, 0.5785, 0.7721], ["Ga", 0.3646, 0.1088, 0.7567], ["Ga", 0.0086, 0.6777, 0.6711], ["Ga", 0.8372, 0.3298, 0.669], ["N", 0.3035, 0.3526, 0.9109], ["O", 0.8964, 0.3844, 0.913], ["O", 0.6575, 0.3251, 0.9643], ["Ga", 0.4067, 0.2004, 0.6779], ["O", 0.5596, 0.8625, 0.9106], ["O", 0.169, 0.8326, 0.6431], ["O", 0.8202, 0.8451, 0.9131], ["O", 0.3339, 0.5281, 0.8497], ["O", 0.6516, 0.9949, 0.7374], ["O", 0.9994, 0.4992, 0.643], ["Ga", 0.9898, 0.8912, 0.8814], ["O", 0.408, 0.2975, 0.7448], ["O", 0.3442, 0.6596, 0.6431], ["O", 0.5228, 0.5164, 0.6441], ["Ga", 0.6984, 0.145, 0.7659], ["O", 0.4189, 0.9431, 0.8531], ["Ga", 0.0048, 0.1809, 0.6654], ["O", 0.9338, 0.0209, 0.8611], ["N", 0.1537, 0.3301, 0.9612], ["O", 0.9912, 0.0093, 0.642], ["O", 0.4924, 0.008, 0.9618], ["O", 0.1218, 0.0074, 0.9132], ["O", 0.1605, 0.0287, 0.7451], ["O", 0.6741, 0.7084, 0.6927], ["Ga", 0.3312, 0.8501, 0.6665], ["O", 0.1618, 0.3368, 0.7458], ["Ga", 0.7069, 0.3731, 0.7215], ["Ga", 0.3604, 0.6739, 0.724], ["O", 0.6925, 0.5486, 0.7449], ["Ga", 0.2299, 0.8312, 0.87], ["N", 0.9261, 0.0254, 0.6943], ["Ga", 0.3063, 0.4944, 0.9404], ["O", 0.2028, 0.5449, 0.9104], ["O", 0.8205, 0.7412, 0.8564], ["O", 0.6371, 0.8396, 0.8561], ["Ga", 0.8268, 0.8524, 0.6659], ["O", 0.8302, 0.1538, 0.964], ["O", 0.1759, 0.6718, 0.6843], ["N", 0.3434, 0.5262, 0.6971], ["Ga", 0.544, 0.4249, 0.7759], ["Ga", 0.9775, 0.3311, 0.9438], ["O", 0.4962, 0.5242, 0.9637], ["O", 0.7187, 0.812, 0.7989], ["Ga", 0.4762, 0.3816, 0.8942], ["O", 0.0023, 0.0148, 0.9641], ["Ga", 0.3051, 0.3549, 0.7191], ["Ga", 0.1581, 0.7928, 0.7387], ["Ga", 0.207, 0.084, 0.8275], ["Ga", 0.4029, 0.4078, 0.8343], ["Ga", 0.6784, 0.6658, 0.9447], ["N", 0.7156, 0.4964, 0.8016], ["O", 0.3505, 0.6775, 0.9619], ["O", 0.5491, 0.2583, 0.9066], ["O", 0.1157, 0.4331, 0.7962], ["O", 0.1718, 0.8278, 0.965], ["O", 0.0016, 0.4894, 0.9653], ["Ga", 0.5017, 0.1836, 0.9453], ["Ga", 0.2234, 0.4268, 0.8819], ["O", 0.8427, 0.1787, 0.6434], ["O", 0.3434, 0.1749, 0.6409], ["O", 0.0073, 0.3388, 0.6878], ["O", 0.8257, 0.6653, 0.9641], ["O", 0.3849, 0.0275, 0.6918], ["Ga", 0.5682, 0.9474, 0.8744], ["Ga", 0.9183, 0.1698, 0.8778], ["O", 0.604, 0.0102, 0.7965], ["O", 0.7259, 0.1372, 0.8769], ["O", 0.161, 0.3365, 0.6432], ["O", 0.1379, 0.9235, 0.8532], ["Ga", 0.8482, 0.0556, 0.7296], ["O", 0.8862, 0.4525, 0.7496], ["Ga", 0.0078, 0.9397, 0.7722], ["O", 0.3314, 0.1674, 0.9618], ["Ga", 0.5585, 0.8137, 0.7851], ["O", 0.7016, 0.212, 0.6995], ["O", 0.8404, 0.4988, 0.6895], ["O", 0.0395, 0.7286, 0.8967], ["Ga", 0.0471, 0.425, 0.755], ["O", 0.1533, 0.646, 0.853], ["O", 0.848, 0.8887, 0.7467], ["Ga", 0.6864, 0.715, 0.7336], ["Ga", 0.8092, 0.896, 0.8321], ["Ga", 0.1799, 0.2891, 0.7854], ["O", 0.5642, 0.468, 0.8586], ["O", 0.0168, 0.7625, 0.7701], ["Ga", 0.1634, 0.1795, 0.9342], ["O", 0.0393, 0.3545, 0.8663], ["O", 0.059, 0.8176, 0.7045], ["O", 0.3407, 0.0623, 0.8003], ["O", 0.2975, 0.2349, 0.854], ["Ga", 0.0927, 0.0085, 0.7064], ["Ga", 0.4161, 0.8379, 0.9356], ["Ga", 0.748, 0.5431, 0.8406], ["O", 0.5953, 0.2329, 0.755], ["Ga", 0.4995, 0.6585, 0.6691], ["O", 0.8277, 0.4644, 0.866], ["Ga", 0.6852, 0.5048, 0.6651], ["Ga", 0.1755, 0.4997, 0.6716], ["N", 0.3812, 0.4072, 0.795], ["Ga", 0.137, 0.8537, 0.928], ["O", 0.6852, 0.3451, 0.6428], ["O", 0.9661, 0.1592, 0.9174], ["O", 0.5943, 0.583, 0.9092], ["O", 0.6613, 0.8253, 0.6436], ["O", 0.3136, 0.8897, 0.9103]]}, "structure_after_r2scan": {"lattice_angstrom": [[9.228, 5.328, 0.0], [-9.228, 5.328, 0.0], [0.0, 0.0, 45.205]], "sites_fractional": [["Si", 0.0012, 0.5002, 0.6058], ["Si", 0.1688, 0.8356, 0.6065], ["Si", 0.0015, 0.0026, 0.6055], ["Si", 0.168, 0.3337, 0.6061], ["Si", 0.3362, 0.6652, 0.6058], ["Si", 0.3376, 0.1681, 0.6065], ["Si", 0.5053, 0.5025, 0.6072], ["Si", 0.6662, 0.8335, 0.6064], ["Si", 0.498, 0.9969, 0.6073], ["Si", 0.6703, 0.3353, 0.606], ["Si", 0.8388, 0.6724, 0.6083], ["Si", 0.8343, 0.1679, 0.6059], ["C", 0.1692, 0.6674, 0.5929], ["C", 0.3346, 0.0004, 0.5924], ["C", 0.1693, 0.1682, 0.5926], ["C", 0.3365, 0.4992, 0.593], ["C", 0.5008, 0.8326, 0.5924], ["C", 0.5038, 0.3362, 0.5928], ["C", 0.6705, 0.6688, 0.593], ["C", 0.8329, 0.0005, 0.5924], ["C", 0.6662, 0.1658, 0.5933], ["C", 0.8362, 0.504, 0.5928], ["C", 0.0025, 0.8356, 0.5929], ["C", 0.0014, 0.334, 0.5919], ["Si", 0.1672, 0.6668, 0.5508], ["Si", 0.3334, 0.9998, 0.5508], ["Si", 0.1671, 0.1668, 0.5507], ["Si", 0.3341, 0.4996, 0.5508], ["Si", 0.5001, 0.8332, 0.5507], ["Si", 0.5008, 0.3341, 0.5509], ["Si", 0.6676, 0.6668, 0.551], ["Si", 0.8327, 0.9999, 0.5506], ["Si", 0.6661, 0.1661, 0.551], ["Si", 0.8337, 0.5013, 0.5509], ["Si", 0.0001, 0.8333, 0.5509], ["Si", 0.0001, 0.3333, 0.5505], ["C", 0.1667, 0.5, 0.5367], ["C", 0.3333, 0.8333, 0.5367], ["C", 0.1667, 1.0, 0.5367], ["C", 0.3333, 0.3333, 0.5367], ["C", 0.5, 0.6667, 0.5367], ["C", 0.5, 0.1667, 0.5367], ["C", 0.6667, 0.5, 0.5367], ["C", 0.8333, 0.8333, 0.5367], ["C", 0.6667, 1.0, 0.5367], ["C", 0.8333, 0.3333, 0.5367], ["C", 0.0, 0.6667, 0.5367], ["C", 0.0, 0.1667, 0.5367], ["Si", 0.1667, 0.5, 0.4948], ["Si", 0.3333, 0.8333, 0.4948], ["Si", 0.1667, 1.0, 0.4948], ["Si", 0.3333, 0.3333, 0.4948], ["Si", 0.5, 0.6667, 0.4948], ["Si", 0.5, 0.1667, 0.4948], ["Si", 0.6667, 0.5, 0.4948], ["Si", 0.8333, 0.8333, 0.4948], ["Si", 0.6667, 1.0, 0.4948], ["Si", 0.8333, 0.3333, 0.4948], ["Si", 0.0, 0.6667, 0.4948], ["Si", 0.0, 0.1667, 0.4948], ["C", 0.1667, 0.6667, 0.4809], ["C", 0.3333, 0.0, 0.4809], ["C", 0.1667, 0.1667, 0.4809], ["C", 0.3333, 0.5, 0.4809], ["C", 0.5, 0.8333, 0.4809], ["C", 0.5, 0.3333, 0.4809], ["C", 0.6667, 0.6667, 0.4809], ["C", 0.8333, 0.0, 0.4809], ["C", 0.6667, 0.1667, 0.4809], ["C", 0.8333, 0.5, 0.4809], ["C", 0.0, 0.8333, 0.4809], ["C", 0.0, 0.3333, 0.4809], ["Si", 0.1667, 0.6667, 0.4391], ["Si", 0.3333, 0.0, 0.4391], ["Si", 0.1667, 0.1667, 0.4391], ["Si", 0.3333, 0.5, 0.4391], ["Si", 0.5, 0.8333, 0.4391], ["Si", 0.5, 0.3333, 0.4391], ["Si", 0.6667, 0.6667, 0.4391], ["Si", 0.8333, 0.0, 0.4391], ["Si", 0.6667, 0.1667, 0.4391], ["Si", 0.8333, 0.5, 0.4391], ["Si", 0.0, 0.8333, 0.4391], ["Si", 0.0, 0.3333, 0.4391], ["C", 1.0, 0.5, 0.4253], ["C", 0.1667, 0.8333, 0.4253], ["C", 0.0, 0.0, 0.4253], ["C", 0.1667, 0.3333, 0.4253], ["C", 0.3333, 0.6667, 0.4253], ["C", 0.3333, 0.1667, 0.4253], ["C", 0.5, 0.5, 0.4253], ["C", 0.6667, 0.8333, 0.4253], ["C", 0.5, 1.0, 0.4253], ["C", 0.6667, 0.3333, 0.4253], ["C", 0.8333, 0.6667, 0.4253], ["C", 0.8333, 0.1667, 0.4253], ["Si", 1.0, 0.5, 0.3834], ["Si", 0.1667, 0.8333, 0.3834], ["Si", 0.0, 0.0, 0.3834], ["Si", 0.1667, 0.3333, 0.3834], ["Si", 0.3333, 0.6667, 0.3834], ["Si", 0.3333, 0.1667, 0.3834], ["Si", 0.5, 0.5, 0.3834], ["Si", 0.6667, 0.8333, 0.3834], ["Si", 0.5, 1.0, 0.3834], ["Si", 0.6667, 0.3333, 0.3834], ["Si", 0.8333, 0.6667, 0.3834], ["Si", 0.8333, 0.1667, 0.3834], ["C", 0.1667, 0.6667, 0.3695], ["C", 0.3333, 0.0, 0.3695], ["C", 0.1667, 0.1667, 0.3695], ["C", 0.3333, 0.5, 0.3695], ["C", 0.5, 0.8333, 0.3695], ["C", 0.5, 0.3333, 0.3695], ["C", 0.6667, 0.6667, 0.3695], ["C", 0.8333, 0.0, 0.3695], ["C", 0.6667, 0.1667, 0.3695], ["C", 0.8333, 0.5, 0.3695], ["C", 0.0, 0.8333, 0.3695], ["C", 0.0, 0.3333, 0.3695], ["H", 0.1667, 0.6667, 0.3458], ["H", 0.3333, 0.0, 0.3458], ["H", 0.1667, 0.1667, 0.3458], ["H", 0.3333, 0.5, 0.3458], ["H", 0.5, 0.8333, 0.3458], ["H", 0.5, 0.3333, 0.3458], ["H", 0.6667, 0.6667, 0.3458], ["H", 0.8333, 0.0, 0.3458], ["H", 0.6667, 0.1667, 0.3458], ["H", 0.8333, 0.5, 0.3458], ["H", 0.0, 0.8333, 0.3458], ["H", 0.0, 0.3333, 0.3458], ["Si", 0.9976, 0.4957, 0.9994], ["Si", 0.1637, 0.8304, 0.9997], ["Si", 0.9987, 0.9993, 0.0005], ["Si", 0.1592, 0.3287, 0.9995], ["Si", 0.3304, 0.6648, 0.9989], ["Si", 0.3296, 0.1658, 0.0], ["Si", 0.4961, 0.5007, 0.0001], ["Si", 0.6677, 0.8327, 0.0006], ["Si", 0.4974, 0.9997, 0.9995], ["Si", 0.6653, 0.3334, 0.0], ["Si", 0.832, 0.6644, 0.9997], ["Si", 0.8305, 0.1639, 0.0001], ["C", 0.1657, 0.6652, 0.0133], ["C", 0.3317, 0.9995, 0.0133], ["C", 0.1651, 0.1654, 0.0138], ["C", 0.3283, 0.4982, 0.0132], ["C", 0.4983, 0.8326, 0.0122], ["C", 0.4969, 0.3332, 0.0134], ["C", 0.6647, 0.6654, 0.014], ["C", 0.8316, 0.9984, 0.0143], ["C", 0.6638, 0.1645, 0.0134], ["C", 0.8322, 0.4989, 0.0136], ["C", 0.9986, 0.8321, 0.0135], ["C", 0.9957, 0.3295, 0.0144], ["Si", 0.1665, 0.666, 0.0553], ["Si", 0.3332, 0.0001, 0.0555], ["Si", 0.1666, 0.1666, 0.0557], ["Si", 0.3319, 0.4996, 0.0554], ["Si", 0.4994, 0.8333, 0.0553], ["Si", 0.4993, 0.3335, 0.0554], ["Si", 0.6665, 0.6663, 0.0557], ["Si", 0.8332, 0.9998, 0.0559], ["Si", 0.6662, 0.1662, 0.0555], ["Si", 0.8332, 0.4997, 0.0554], ["Si", 0.9998, 0.8329, 0.0555], ["Si", 0.9991, 0.3325, 0.0556], ["C", 0.1667, 0.5, 0.0695], ["C", 0.3333, 0.8333, 0.0695], ["C", 0.1667, 1.0, 0.0695], ["C", 0.3333, 0.3333, 0.0695], ["C", 0.5, 0.6667, 0.0695], ["C", 0.5, 0.1667, 0.0695], ["C", 0.6667, 0.5, 0.0695], ["C", 0.8333, 0.8333, 0.0695], ["C", 0.6667, 1.0, 0.0695], ["C", 0.8333, 0.3333, 0.0695], ["C", 0.0, 0.6667, 0.0695], ["C", 0.0, 0.1667, 0.0695], ["Si", 0.1667, 0.5, 0.1114], ["Si", 0.3333, 0.8333, 0.1114], ["Si", 0.1667, 1.0, 0.1114], ["Si", 0.3333, 0.3333, 0.1114], ["Si", 0.5, 0.6667, 0.1114], ["Si", 0.5, 0.1667, 0.1114], ["Si", 0.6667, 0.5, 0.1114], ["Si", 0.8333, 0.8333, 0.1114], ["Si", 0.6667, 1.0, 0.1114], ["Si", 0.8333, 0.3333, 0.1114], ["Si", 0.0, 0.6667, 0.1114], ["Si", 0.0, 0.1667, 0.1114], ["C", 0.1667, 0.6667, 0.1253], ["C", 0.3333, 0.0, 0.1253], ["C", 0.1667, 0.1667, 0.1253], ["C", 0.3333, 0.5, 0.1253], ["C", 0.5, 0.8333, 0.1253], ["C", 0.5, 0.3333, 0.1253], ["C", 0.6667, 0.6667, 0.1253], ["C", 0.8333, 0.0, 0.1253], ["C", 0.6667, 0.1667, 0.1253], ["C", 0.8333, 0.5, 0.1253], ["C", 0.0, 0.8333, 0.1253], ["C", 0.0, 0.3333, 0.1253], ["Si", 0.1667, 0.6667, 0.1671], ["Si", 0.3333, 0.0, 0.1671], ["Si", 0.1667, 0.1667, 0.1671], ["Si", 0.3333, 0.5, 0.1671], ["Si", 0.5, 0.8333, 0.1671], ["Si", 0.5, 0.3333, 0.1671], ["Si", 0.6667, 0.6667, 0.1671], ["Si", 0.8333, 0.0, 0.1671], ["Si", 0.6667, 0.1667, 0.1671], ["Si", 0.8333, 0.5, 0.1671], ["Si", 0.0, 0.8333, 0.1671], ["Si", 0.0, 0.3333, 0.1671], ["C", 1.0, 0.5, 0.1809], ["C", 0.1667, 0.8333, 0.1809], ["C", 0.0, 0.0, 0.1809], ["C", 0.1667, 0.3333, 0.1809], ["C", 0.3333, 0.6667, 0.1809], ["C", 0.3333, 0.1667, 0.1809], ["C", 0.5, 0.5, 0.1809], ["C", 0.6667, 0.8333, 0.1809], ["C", 0.5, 1.0, 0.1809], ["C", 0.6667, 0.3333, 0.1809], ["C", 0.8333, 0.6667, 0.1809], ["C", 0.8333, 0.1667, 0.1809], ["Si", 1.0, 0.5, 0.2228], ["Si", 0.1667, 0.8333, 0.2228], ["Si", 0.0, 0.0, 0.2228], ["Si", 0.1667, 0.3333, 0.2228], ["Si", 0.3333, 0.6667, 0.2228], ["Si", 0.3333, 0.1667, 0.2228], ["Si", 0.5, 0.5, 0.2228], ["Si", 0.6667, 0.8333, 0.2228], ["Si", 0.5, 1.0, 0.2228], ["Si", 0.6667, 0.3333, 0.2228], ["Si", 0.8333, 0.6667, 0.2228], ["Si", 0.8333, 0.1667, 0.2228], ["C", 0.1667, 0.6667, 0.2367], ["C", 0.3333, 0.0, 0.2367], ["C", 0.1667, 0.1667, 0.2367], ["C", 0.3333, 0.5, 0.2367], ["C", 0.5, 0.8333, 0.2367], ["C", 0.5, 0.3333, 0.2367], ["C", 0.6667, 0.6667, 0.2367], ["C", 0.8333, 0.0, 0.2367], ["C", 0.6667, 0.1667, 0.2367], ["C", 0.8333, 0.5, 0.2367], ["C", 0.0, 0.8333, 0.2367], ["C", 0.0, 0.3333, 0.2367], ["H", 0.1667, 0.6667, 0.2604], ["H", 0.3333, 0.0, 0.2604], ["H", 0.1667, 0.1667, 0.2604], ["H", 0.3333, 0.5, 0.2604], ["H", 0.5, 0.8333, 0.2604], ["H", 0.5, 0.3333, 0.2604], ["H", 0.6667, 0.6667, 0.2604], ["H", 0.8333, 0.0, 0.2604], ["H", 0.6667, 0.1667, 0.2604], ["H", 0.8333, 0.5, 0.2604], ["H", 0.0, 0.8333, 0.2604], ["H", 0.0, 0.3333, 0.2604], ["Ga", 0.2155, 0.5667, 0.8235], ["O", 0.4574, 0.8163, 0.6924], ["O", 0.3268, 0.92, 0.7592], ["Ga", 0.8439, 0.9974, 0.9422], ["O", 0.5, 0.7031, 0.7494], ["O", 0.2373, 0.191, 0.6949], ["N", 0.0623, 0.0953, 0.799], ["O", 0.4847, 0.9783, 0.643], ["O", 0.555, 0.3652, 0.6943], ["Ga", 0.5581, 0.0215, 0.7004], ["O", 0.6812, 0.8351, 0.9634], ["O", 0.1738, 0.6286, 0.7432], ["Ga", 0.7085, 0.2875, 0.8894], ["Ga", 0.3817, 0.933, 0.804], ["Ga", 0.001, 0.4883, 0.8815], ["Ga", 0.6438, 0.7482, 0.8886], ["O", 0.3491, 0.7372, 0.8042], ["N", 0.8452, 0.684, 0.6482], ["O", 0.8735, 0.2033, 0.7562], ["Ga", 0.8305, 0.5756, 0.7724], ["Ga", 0.3583, 0.1145, 0.7591], ["Ga", 0.005, 0.676, 0.672], ["Ga", 0.8423, 0.3343, 0.667], ["N", 0.3002, 0.343, 0.9117], ["O", 0.8716, 0.3644, 0.9119], ["O", 0.6536, 0.323, 0.9642], ["Ga", 0.403, 0.193, 0.679], ["O", 0.5276, 0.8325, 0.9074], ["O", 0.166, 0.8303, 0.6431], ["O", 0.8073, 0.8477, 0.9134], ["O", 0.3119, 0.5196, 0.8531], ["O", 0.6481, 0.9897, 0.7323], ["O", 0.9981, 0.4962, 0.6423], ["Ga", 0.9667, 0.8781, 0.8818], ["O", 0.3956, 0.302, 0.7483], ["O", 0.3409, 0.6576, 0.6427], ["O", 0.5215, 0.5159, 0.6443], ["Ga", 0.6742, 0.1205, 0.7635], ["O", 0.3822, 0.9219, 0.8496], ["Ga", 0.0022, 0.1776, 0.6644], ["O", 0.9046, 0.9991, 0.8593], ["N", 0.1503, 0.3214, 0.9613], ["O", 0.9895, 0.0069, 0.6416], ["O", 0.4896, 0.0021, 0.961], ["O", 0.1154, 0.0072, 0.9127], ["O", 0.1557, 0.0204, 0.745], ["O", 0.671, 0.7109, 0.6929], ["Ga", 0.3245, 0.842, 0.6656], ["O", 0.1502, 0.3381, 0.7453], ["Ga", 0.7021, 0.3604, 0.7206], ["Ga", 0.3434, 0.6677, 0.7227], ["O", 0.6761, 0.5593, 0.7467], ["Ga", 0.1973, 0.8159, 0.8685], ["N", 0.926, 0.0244, 0.6936], ["Ga", 0.2969, 0.4818, 0.9398], ["O", 0.1533, 0.485, 0.9109], ["O", 0.7887, 0.7208, 0.8578], ["O", 0.6045, 0.8213, 0.8551], ["Ga", 0.8245, 0.8493, 0.6655], ["O", 0.8309, 0.153, 0.9635], ["O", 0.172, 0.6659, 0.6838], ["N", 0.3382, 0.5228, 0.6966], ["Ga", 0.5293, 0.4434, 0.7772], ["Ga", 0.9857, 0.3373, 0.9404], ["O", 0.4955, 0.5202, 0.9636], ["O", 0.6937, 0.7913, 0.7982], ["Ga", 0.4785, 0.3858, 0.8972], ["O", 0.001, 0.0107, 0.9641], ["Ga", 0.2974, 0.3544, 0.7197], ["Ga", 0.1435, 0.7916, 0.7422], ["Ga", 0.1828, 0.0817, 0.8276], ["Ga", 0.3863, 0.4083, 0.8353], ["Ga", 0.6759, 0.6637, 0.9456], ["N", 0.6952, 0.4874, 0.8021], ["O", 0.3421, 0.6673, 0.9608], ["O", 0.5353, 0.2475, 0.9075], ["O", 0.0938, 0.4273, 0.7961], ["O", 0.1732, 0.8275, 0.964], ["O", 0.0003, 0.4854, 0.9643], ["Ga", 0.4982, 0.1789, 0.9463], ["Ga", 0.195, 0.3707, 0.8798], ["O", 0.8421, 0.1767, 0.6426], ["O", 0.3441, 0.1715, 0.6417], ["O", 0.006, 0.3359, 0.6869], ["O", 0.8267, 0.6658, 0.9637], ["O", 0.3847, 0.0203, 0.6938], ["Ga", 0.5277, 0.9276, 0.8716], ["Ga", 0.8857, 0.1428, 0.8773], ["O", 0.5766, 0.989, 0.7937], ["O", 0.6935, 0.1127, 0.8768], ["O", 0.1605, 0.3343, 0.6428], ["O", 0.1126, 0.9171, 0.8516], ["Ga", 0.8484, 0.0606, 0.7283], ["O", 0.8689, 0.4528, 0.7491], ["Ga", 0.9988, 0.9433, 0.772], ["O", 0.328, 0.1632, 0.9623], ["Ga", 0.5286, 0.7889, 0.7867], ["O", 0.7062, 0.2116, 0.6959], ["O", 0.8379, 0.4961, 0.6893], ["O", 0.0212, 0.7359, 0.896], ["Ga", 0.0288, 0.421, 0.7551], ["O", 0.1246, 0.627, 0.8532], ["O", 0.841, 0.8947, 0.7468], ["Ga", 0.6758, 0.7242, 0.7338], ["Ga", 0.7708, 0.8585, 0.8333], ["Ga", 0.1705, 0.2961, 0.7854], ["O", 0.5387, 0.4299, 0.8586], ["O", 0.9966, 0.7595, 0.7713], ["Ga", 0.165, 0.1725, 0.9361], ["O", 0.0131, 0.3244, 0.8638], ["O", 0.0584, 0.8155, 0.7051], ["O", 0.3368, 0.0824, 0.8031], ["O", 0.2428, 0.2391, 0.8532], ["Ga", 0.0891, 0.0055, 0.7065], ["Ga", 0.4016, 0.8299, 0.9358], ["Ga", 0.7264, 0.5284, 0.8416], ["O", 0.5776, 0.2126, 0.7507], ["Ga", 0.4972, 0.6595, 0.6693], ["O", 0.8085, 0.442, 0.8642], ["Ga", 0.682, 0.5015, 0.6653], ["Ga", 0.1739, 0.4952, 0.6705], ["N", 0.3691, 0.434, 0.7964], ["Ga", 0.1273, 0.8519, 0.9275], ["O", 0.6848, 0.3463, 0.6425], ["O", 0.9568, 0.1537, 0.9158], ["O", 0.5924, 0.5818, 0.9096], ["O", 0.6611, 0.8261, 0.6433], ["O", 0.2981, 0.8725, 0.9091]]}, "definitions": "The barrier for holes is the channel's valence edge less the insulator's, and that for electrons is the insulator's conduction edge less the channel's. By our own rule, the glass's valence edge passes over one filled level for every 20 anions, which in oxides usually puts it 0.2 to 0.7 eV under the highest, and with nitrogen can put it further. Its conduction edge passes over up to as many empty levels that are spread over fewer than ten atoms.", "run_times": ["r²SCAN and HSE06 on the channel's crystal (8 atoms): 8 s on 16 vCPUs (Intel Xeon).", "melt, quench and vibrations of the glass with PET-MAD, 6 runs (124 atoms): 2,705 to 3,780 s each on 4 vCPUs (AMD EPYC).", "r²SCAN relaxation of the glass in the DFT code, 6 runs (124 atoms): 162 to 2,187 s each on 16 vCPUs (AMD EPYC, Intel Xeon).", "levels of the glass in the DFT code, once with HSE06 and twice with dielectric-dependent PBE0, 6 runs (124 atoms): 413 to 1,172 s each on 16 vCPUs (AMD EPYC, Intel Xeon).", "melt and quench of the insulator on the channel with PET-MAD, 10 runs (296 atoms): 1,343 to 1,649 s each on 16 vCPUs (AMD EPYC).", "r²SCAN relaxation of the stack in the DFT code, 10 runs (392 atoms): 170 to 544 s each on 16 vCPUs (Intel Xeon)."]}